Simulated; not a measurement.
{"series": "recombinative desorption, as the face changes (reaction: H* + H* → H₂(g); crystal: Si; cover of the other sites: none; site's atoms: Si and Ge)", "what_changes": "the face", "about": "These values are gathered from the members' own records, and the series may have further members that aren't given here. A pair of members is compared in the methods that have both. The methods disagree on it if two put it in opposite orders, each by more than any stated margin, and it's otherwise too close to tell if one is within that margin. Signs are counted likewise. A percentage is null where the mean size is within the margin. Agreement between methods doesn't show that they're right.", "quantities": [{"quantity": "the barrier from the lowest earlier minimum on the surface to the saddle, in eV", "methods_and_checks": ["Plane-wave PAW DFT on slabs in the DFT code, with no zero-point terms. A learned potential proposed the structures, r²SCAN+rVV10 converged them, and any other method is a single point on those. This sort of step missed our check against measurements. Against 6 measured barriers to the desorption of H₂ from Si, Ge and diamond, and of HCl and HBr from Ge, with zero-point terms added and the lowest of our mechanisms for each, r²SCAN+rVV10 was off by 0.33 eV on average (15% of their mean size), and too high in 4. On the same structures the error was 0.34 eV (15%) in HSE06-D3(BJ), 0.43 eV (19%) in rev-vdW-DF2, 0.49 eV (21%) in RPBE. Of 8 differences over 0.3 eV between those cases, r²SCAN+rVV10 had the right sign in 8, and was off by 0.63 eV (39%) on average. Most of the references rest on desorption peaks with an assumed prefactor, and are uncertain by about 15%. The largest misses, on diamond, are each for one mechanism. RPBE has no dispersion term, so can put a state that dispersion binds, as it does a large adsorbed molecule, far too high. The methods' agreement is therefore also counted without it."], "members": [{"member": "(001)-2×1 with rebonded SB steps, at two neighbouring rebonded atoms at a step's foot (Si–H and Ge–H)", "note": "Its own record lists a doubt.", "r²SCAN+rVV10": 1.85, "HSE06-D3(BJ)": 1.83, "rev-vdW-DF2": 1.58, "RPBE": 1.62}, {"member": "(001)-2×1, at the two atoms of one dimer (Si–H and Ge–H)", "note": "Its own record lists a doubt.", "r²SCAN+rVV10": 2.04, "HSE06-D3(BJ)": 2.03, "rev-vdW-DF2": 1.83, "RPBE": 1.83}, {"member": "(111)-2×2 with adatoms, at an adatom and the nearest rest atom (Si–H and Ge–H)", "r²SCAN+rVV10": 2.07, "HSE06-D3(BJ)": 2.14, "rev-vdW-DF2": 1.81, "RPBE": 1.93}], "agreement": {"margin": 0.03, "all methods but RPBE": {"on_each_member's_sign": {"agree": 3, "disagree": 0}, "on_each_pair's_order": {"agree": 2, "disagree": 0, "too_close_to_tell": 1}}, "all methods": {"on_each_member's_sign": {"agree": 3, "disagree": 0}, "on_each_pair's_order": {"agree": 2, "disagree": 0, "too_close_to_tell": 1}}, "HSE06-D3(BJ) against r²SCAN+rVV10": {"on_each_member's_sign": {"agree": 3, "disagree": 0}, "on_each_pair's_order": {"agree": 2, "disagree": 0, "too_close_to_tell": 1}, "mean_difference": 0.0133, "mean_absolute_difference_as_percent_of_the_mean_size": 1.7, "mean_absolute_difference_in_changes_between_members_as_percent_of_their_mean_size": 40.9}, "rev-vdW-DF2 against r²SCAN+rVV10": {"on_each_member's_sign": {"agree": 3, "disagree": 0}, "on_each_pair's_order": {"agree": 2, "disagree": 0, "too_close_to_tell": 1}, "mean_difference": -0.247, "mean_absolute_difference_as_percent_of_the_mean_size": 12.4, "mean_absolute_difference_in_changes_between_members_as_percent_of_their_mean_size": 27.3}, "RPBE against r²SCAN+rVV10": {"on_each_member's_sign": {"agree": 3, "disagree": 0}, "on_each_pair's_order": {"agree": 2, "disagree": 0, "too_close_to_tell": 1}, "mean_difference": -0.193, "mean_absolute_difference_as_percent_of_the_mean_size": 9.7, "mean_absolute_difference_in_changes_between_members_as_percent_of_their_mean_size": 40.9}}}, {"quantity": "the largest rise on the whole way from the reactants to the products, any desorption included, in eV", "methods_and_checks": ["Plane-wave PAW DFT on slabs in the DFT code, with no zero-point terms. A learned potential proposed the structures, r²SCAN+rVV10 converged them, and any other method is a single point on those. This sort of step missed our check against measurements. Against 6 measured barriers to the desorption of H₂ from Si, Ge and diamond, and of HCl and HBr from Ge, with zero-point terms added and the lowest of our mechanisms for each, r²SCAN+rVV10 was off by 0.33 eV on average (15% of their mean size), and too high in 4. On the same structures the error was 0.34 eV (15%) in HSE06-D3(BJ), 0.43 eV (19%) in rev-vdW-DF2, 0.49 eV (21%) in RPBE. Of 8 differences over 0.3 eV between those cases, r²SCAN+rVV10 had the right sign in 8, and was off by 0.63 eV (39%) on average. Most of the references rest on desorption peaks with an assumed prefactor, and are uncertain by about 15%. The largest misses, on diamond, are each for one mechanism. RPBE has no dispersion term, so can put a state that dispersion binds, as it does a large adsorbed molecule, far too high. The methods' agreement is therefore also counted without it."], "members": [{"member": "(001)-2×1 with rebonded SB steps, at two neighbouring rebonded atoms at a step's foot (Si–H and Ge–H)", "note": "Its own record lists a doubt.", "r²SCAN+rVV10": 1.85, "HSE06-D3(BJ)": 1.83, "rev-vdW-DF2": 1.58, "RPBE": 1.62}, {"member": "(001)-2×1, at the two atoms of one dimer (Si–H and Ge–H)", "note": "Its own record lists a doubt.", "r²SCAN+rVV10": 2.04, "HSE06-D3(BJ)": 2.03, "rev-vdW-DF2": 1.83, "RPBE": 1.83}, {"member": "(111)-2×2 with adatoms, at an adatom and the nearest rest atom (Si–H and Ge–H)", "r²SCAN+rVV10": 2.07, "HSE06-D3(BJ)": 2.14, "rev-vdW-DF2": 1.81, "RPBE": 1.93}], "agreement": {"margin": 0.03, "all methods but RPBE": {"on_each_member's_sign": {"agree": 3, "disagree": 0}, "on_each_pair's_order": {"agree": 2, "disagree": 0, "too_close_to_tell": 1}}, "all methods": {"on_each_member's_sign": {"agree": 3, "disagree": 0}, "on_each_pair's_order": {"agree": 2, "disagree": 0, "too_close_to_tell": 1}}, "HSE06-D3(BJ) against r²SCAN+rVV10": {"on_each_member's_sign": {"agree": 3, "disagree": 0}, "on_each_pair's_order": {"agree": 2, "disagree": 0, "too_close_to_tell": 1}, "mean_difference": 0.0133, "mean_absolute_difference_as_percent_of_the_mean_size": 1.7, "mean_absolute_difference_in_changes_between_members_as_percent_of_their_mean_size": 40.9}, "rev-vdW-DF2 against r²SCAN+rVV10": {"on_each_member's_sign": {"agree": 3, "disagree": 0}, "on_each_pair's_order": {"agree": 2, "disagree": 0, "too_close_to_tell": 1}, "mean_difference": -0.247, "mean_absolute_difference_as_percent_of_the_mean_size": 12.4, "mean_absolute_difference_in_changes_between_members_as_percent_of_their_mean_size": 27.3}, "RPBE against r²SCAN+rVV10": {"on_each_member's_sign": {"agree": 3, "disagree": 0}, "on_each_pair's_order": {"agree": 2, "disagree": 0, "too_close_to_tell": 1}, "mean_difference": -0.193, "mean_absolute_difference_as_percent_of_the_mean_size": 9.7, "mean_absolute_difference_in_changes_between_members_as_percent_of_their_mean_size": 40.9}}}, {"quantity": "the reaction energy, in eV", "methods_and_checks": ["Plane-wave PAW DFT on slabs in the DFT code, with no zero-point terms. A learned potential proposed the structures, r²SCAN+rVV10 converged them, and any other method is a single point on those. This sort of step missed our check against measurements. Against 6 measured barriers to the desorption of H₂ from Si, Ge and diamond, and of HCl and HBr from Ge, with zero-point terms added and the lowest of our mechanisms for each, r²SCAN+rVV10 was off by 0.33 eV on average (15% of their mean size), and too high in 4. On the same structures the error was 0.34 eV (15%) in HSE06-D3(BJ), 0.43 eV (19%) in rev-vdW-DF2, 0.49 eV (21%) in RPBE. Of 8 differences over 0.3 eV between those cases, r²SCAN+rVV10 had the right sign in 8, and was off by 0.63 eV (39%) on average. Most of the references rest on desorption peaks with an assumed prefactor, and are uncertain by about 15%. The largest misses, on diamond, are each for one mechanism. RPBE has no dispersion term, so can put a state that dispersion binds, as it does a large adsorbed molecule, far too high. The methods' agreement is therefore also counted without it."], "members": [{"member": "(001)-2×1 with rebonded SB steps, at two neighbouring rebonded atoms at a step's foot (Si–H and Ge–H)", "note": "Its own record lists a doubt.", "r²SCAN+rVV10": 1.78, "HSE06-D3(BJ)": 1.76, "rev-vdW-DF2": 1.43, "RPBE": 1.29}, {"member": "(001)-2×1, at the two atoms of one dimer (Si–H and Ge–H)", "note": "Its own record lists a doubt.", "r²SCAN+rVV10": 1.66, "HSE06-D3(BJ)": 1.62, "rev-vdW-DF2": 1.33, "RPBE": 1.17}, {"member": "(111)-2×2 with adatoms, at an adatom and the nearest rest atom (Si–H and Ge–H)", "r²SCAN+rVV10": 1.24, "HSE06-D3(BJ)": 1.37, "rev-vdW-DF2": 0.94, "RPBE": 0.88}], "agreement": {"margin": 0.03, "all methods but RPBE": {"on_each_member's_sign": {"agree": 3, "disagree": 0}, "on_each_pair's_order": {"agree": 3, "disagree": 0}}, "all methods": {"on_each_member's_sign": {"agree": 3, "disagree": 0}, "on_each_pair's_order": {"agree": 3, "disagree": 0}}, "HSE06-D3(BJ) against r²SCAN+rVV10": {"on_each_member's_sign": {"agree": 3, "disagree": 0}, "on_each_pair's_order": {"agree": 3, "disagree": 0}, "mean_difference": 0.0233, "mean_absolute_difference_as_percent_of_the_mean_size": 4.1, "mean_absolute_difference_in_changes_between_members_as_percent_of_their_mean_size": 31.5}, "rev-vdW-DF2 against r²SCAN+rVV10": {"on_each_member's_sign": {"agree": 3, "disagree": 0}, "on_each_pair's_order": {"agree": 3, "disagree": 0}, "mean_difference": -0.327, "mean_absolute_difference_as_percent_of_the_mean_size": 20.9, "mean_absolute_difference_in_changes_between_members_as_percent_of_their_mean_size": 9.3}, "RPBE against r²SCAN+rVV10": {"on_each_member's_sign": {"agree": 3, "disagree": 0}, "on_each_pair's_order": {"agree": 3, "disagree": 0}, "mean_difference": -0.447, "mean_absolute_difference_as_percent_of_the_mean_size": 28.6, "mean_absolute_difference_in_changes_between_members_as_percent_of_their_mean_size": 24.1}}}]}